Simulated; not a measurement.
{"film": "amorphous In–Zn oxide (In:Zn = 1:5)", "defect": "one added H", "method": "Plane-wave PAW DFT in VASP 6.6.1, with the potentials In_d, Ga_d_GW, Zn, O and H, at 450 eV, in a periodic amorphous cell of about 72 metal atoms, made self-consistent at the one k-point (¼, ¼, ¼). Each run begins with a rough one in PBEsol, which in a charged cell gives a BRMIX warning, as it starts from neutral atoms. Every run is a single point at a structure that r²SCAN relaxed in our DFT code, in a cell that a learned potential had quenched. A defect's structure is a minimum from a search about one site. It needn't be the lowest there, nor its charge the stable one. The cell has one defect for about 100 O, and a uniform background cancels any charge. Its O are matched to the perfect film's by the least movement, which also names any vacant site, and a distance from the defect is from the nearest of that site and its H. r²SCAN and LAK are meta-GGAs, and HSE06 is a screened hybrid. A quadrupole coupling, as NMR sees it, is C_Q = eQV_zz/h, where V_zz is the largest principal value in size of the electric field gradient at the nucleus, with the atoms at rest and no spin. η is that tensor's asymmetry, from 0 to 1, and near 1 the sign of C_Q means little. Q is 2.85783 for ²H, −25.58 for ¹⁷O, 772 for ¹¹⁵In, 107 for ⁷¹Ga and 122 for ⁶⁷Zn, in mb (Pyykkö, Mol. Phys. 116, 1328, 2018), the last good to 8%. The cores are frozen, so their polarisation is left out. The atoms described are any H, any hydroxyl's O, the nearest metal to any H on metal and, where electrons are trapped, the nearby metal or pair of metals whose spheres gain most s electrons in r²SCAN. Beside an H, those must also match the metals that hold the electrons in our DFT code. If that leaves no O or no metal, the most changed one is added, which is that within 4 Å whose 1s level the defect moves most, up or down. In, Ga and Zn count as bonded to O within 2.65, 2.35 and 2.5 Å, and to H within 2.45, 2.2 and 2.25, and H to O within 1.3.", "film's_making": "The film is modelled by 6 cubic, periodic and stoichiometric cells of 150 atoms, with no surface and no hydrogen of their own. A learned potential cooled each from a melt, at 30 K/ps from 1,900 to 700 K, at no pressure. Most compositions were cooled more slowly, but those like this one then tend to crystallise. 2 more of this film's cells were dropped for beginning to crystallise. r²SCAN relaxed the cells to zero pressure, though a cube keeps a shear stress of about 1 GPa, and aged them: it put a vacancy (neutral, and +2) or a proton at each O, or a hydride beside each metal atom, relaxed, undid that and relaxed again, and kept any form that was over 0.04 eV lower with no O–O or metal–metal bond. A wider search can still find lower ones. A sputtered or ALD film isn't made so, and its structure may differ.", "known_errors": "Against PySCF's r²SCAN with all electrons in 11 small molecules, the gradients at In, Ga and Zn were on average 10 to 12% too small with the usual potentials, and 2 to 4% with semicore ones, which free the next s and p shells. With either they were about 4% too small at O, and 3% too large at H. In four cells of amorphous InGaZnO₄, semicore potentials raised In's by 10%, Ga's by 9% and Zn's by 4%. No value here is corrected for that. In five defects' cells with the usual potentials, a cutoff of 600 eV or four k-points moved an element's in r²SCAN by under 1% on average. No larger cell was tried, and no second code has repeated a film.", "lab_check": "Against seven measured couplings of Zn, Ga and O in crystalline oxides and hydroxides, r²SCAN's median miss was 20%, which misses our bar of 15%, LAK's 20% and HSE06's 18%. r²SCAN's were 20 to 26% too small at three Ga, 43% at the one Zn, and up to 17% too large at three O. With semicore potentials, which we tried afterwards, its median miss was 18%. We found none at In or H, or in a film.", "series": "Quadrupole couplings: added H atoms in amorphous In–Zn oxide (In:Zn = 1:5)", "cell": {"name": "cell 4, site 113", "atoms_with_no_defect": "In12 Zn60 O78", "side_Å": 12.29, "film's_density_g/cm³": 5.92}, "charge": "−1", "hydrogen_is": "H on metal", "atoms_within_4_Å_of_the_defect_or_described_below,_by_their_numbers_in_this_cell,_xyz_in_Å": "H 150: 0.00 0.00 0.00; Zn 20: 0.22 1.60 -0.16; Zn 70: -1.49 -1.00 0.51; Zn 31: 1.99 -0.38 -0.34; O 129: -2.38 -0.51 -1.16; O 131: 2.21 -0.11 1.58; O 146: 1.35 -1.86 -1.48; O 102: -1.72 0.14 2.12; O 113: -0.24 -2.49 1.12; O 103: 2.08 1.41 -1.21; O 75: -0.71 2.20 -1.75; Zn 34: 1.39 -1.81 1.95; Zn 46: 0.13 -3.01 -0.68; O 88: 0.48 2.74 1.36; Zn 33: -2.12 1.10 -2.28; Zn 12: 1.62 1.40 2.58; Zn 21: -1.23 2.17 2.29; Zn 32: 1.07 2.14 -2.71; Zn 59: -2.05 -1.63 -2.71; O 112: -2.89 -2.58 0.51", "about_this_form": ["This form came from a search for H on metal, which usually isn't the lowest at this charge: in r²SCAN a hydroxyl beside a metal–metal bond is often lower."], "nuclei": [{"nucleus": "²H of atom 150", "is": "an H on metal", "neighbours_(and_how_many_O_each_metal_has)": "Zn at 1.62 Å (3 O), Zn at 1.87 Å (4 O), Zn at 2.05 Å (4 O); nearest O at 2.69 and 2.72 Å", "C_Q_MHz": {"r²SCAN": 0.057, "LAK": 0.058, "HSE06": 0.058}, "η": {"r²SCAN": 0.56, "LAK": 0.57, "HSE06": 0.58}}, {"nucleus": "¹⁷O of atom 131", "is": "the most changed O within 4 Å", "neighbours_(and_how_many_O_each_metal_has)": "Zn at 1.91 Å (4 O), Zn at 1.92 Å (4 O), Zn at 1.95 Å (4 O), Zn at 2.49 Å (5 O)", "from_the_defect_Å": 2.72, "in_the_perfect_film": "Zn at 1.94 Å (4 O), Zn at 1.99 Å (4 O), Zn at 2.01 Å (4 O), Zn at 2.05 Å (4 O)", "moved_from_there_Å": 1.0, "in_the_perfect_film_in_r²SCAN": {"C_Q_MHz": 4.31, "η": 0.24}, "C_Q_MHz": {"r²SCAN": -3.83, "LAK": -3.66, "HSE06": -3.93}, "η": {"r²SCAN": 0.68, "LAK": 0.67, "HSE06": 0.67}}, {"nucleus": "⁶⁷Zn of atom 20", "is": "the nearest metal to an H on metal", "neighbours": "O at 1.92, 1.94 and 2.14 Å; H at 1.62 Å; nearest metal Zn at 2.66 Å", "from_the_defect_Å": 1.62, "in_the_perfect_film": "O at 1.92, 1.94, 2.05 and 2.17 Å; nearest metal Zn at 2.67 Å", "moved_from_there_Å": 0.25, "in_the_perfect_film_in_r²SCAN": {"C_Q_MHz": 32.6, "η": 0.53}, "C_Q_MHz": {"r²SCAN": 26.4, "LAK": 27.1, "HSE06": 27.1}, "η": {"r²SCAN": 0.31, "LAK": 0.3, "HSE06": 0.3}}], "other_atoms_within_4_Å": {"columns": "the atom (and its neighbours), its distance from the defect in Å, C_Q in MHz in the perfect film in r²SCAN, the same here in r²SCAN, LAK and HSE06, and η here in r²SCAN", "rows": ["Zn 70 (4 O and 1 H, was 4 O) 1.87 -19.0 15.7 15.9 -15.8 0.98", "Zn 31 (4 O and 1 H, was 4 O) 2.05 -16.5 -13.4 -13.6 -13.8 0.59", "O 129 (Zn4) 2.69 3.76 2.31 2.22 2.34 0.33", "O 146 (InZn3) 2.73 2.24 3.21 3.00 3.34 0.45", "O 102 (InZn3) 2.73 2.06 2.08 1.92 2.17 0.72", "O 113 (Zn4) 2.74 1.30 1.17 1.15 1.21 0.95", "O 103 (Zn4) 2.79 1.03 1.70 1.57 1.77 0.98", "O 75 (Zn4) 2.90 1.81 -1.87 -1.81 -1.92 0.48", "Zn 34 (4 O) 3.00 5.4 -11.3 -11.5 -12.0 0.96", "Zn 46 (3 O, was 4 O) 3.09 31.7 54.2 55.3 55.1 0.25", "O 88 (InZn3) 3.09 -2.68 -2.74 -2.53 -2.93 0.23", "Zn 33 (4 O) 3.30 23.1 -21.5 -21.7 -22.6 0.42", "Zn 12 (4 O) 3.35 21.4 -19.9 -20.3 -20.8 0.85", "Zn 21 (5 O) 3.38 9.9 8.8 9.0 9.0 0.64", "Zn 32 (4 O) 3.62 -16.8 -15.7 -16.0 -16.4 0.70", "Zn 59 (4 O) 3.77 -10.7 23.8 24.2 24.2 0.24", "O 112 (Zn4) 3.90 1.19 1.47 1.42 1.47 0.25"]}, "run_times": ["r²SCAN ground state, with core levels and field gradients, in VASP, 2 runs (150 to 151 atoms): 275 to 481 s each on 16 vCPUs (AMD EPYC).", "LAK ground state, with core levels and field gradients, in VASP (151 atoms): 396 s on 16 vCPUs (Intel Xeon).", "HSE06 ground state, with core levels and field gradients, in VASP (151 atoms): 2,026 s on 16 vCPUs (AMD EPYC)."]}